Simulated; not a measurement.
{"formula": "CuAlSe2", "space_group": "I-42d", "property": "barrier to an ion's migration", "of": {"ion": "Cu", "charge": 1, "mechanism": "interstitial", "path": "the easiest"}, "method": {"name": "r²SCAN in a supercell, on paths from nudged elastic bands in the learned potential PET-MAD", "program": "The DFT code, with UPET 0.3.1 and ASE 3.30 for the paths", "known_error": "For insulators' own interstitials we have compared only four barriers with measurements, and plain r²SCAN was 0.2 to 0.4 eV too low for F in three fluorites, and 0.06 for Ag in AgBr."}, "notes": ["The barrier is the least energy, above the lowest form of one isolated interstitial, at which the hops that were found join into an endless path. The energy to make the interstitial, its binding to other defects, and zero-point motion are left out.", "The supercell has 64 atoms and repeats every 11.2 Å, with the crystal's lattice held. The interstitial is made by adding Cu⁺, against a uniform background charge, so no polaron goes with it.", "The potential's own values, the hops' lengths and the size corrections come from structures that the learned potential PET-MAD relaxed and DFT didn't. The potential was trained on r²SCAN, and has no notion of charge.", "Each energy has its own size correction, for the strain between the defect and its periodic copies, which the potential finds in a cell of 320 atoms.", "Fixed settings of the search for hops, unless a run says otherwise: BFGS relaxes the defect's forms to 0.015 eV/Å or for 150 steps, whichever comes first. A band starts with 5 to 9 images between its ends, and has springs of 1 eV/Å² and the improved tangent. FIRE moves it to 0.3 eV/Å or for 25 steps, and then, with its top image climbing and looser limits for the others, to 0.04 eV/Å or for 80 steps. A band that passes a resting place is split there. A top image that hasn't settled is then moved on its own, by BFGS. A hop is given up if its ends relax to other places, if over 0.12 eV/Å is left on its top image, or if an atom jumps over 2.2 Å between images. In a larger cell BFGS relaxes each form and saddle to 0.01 eV/Å or for 110 steps, with a saddle kept from moving along its band. Any band still running 120 minutes into the search is stopped, and so is any relaxation at 180 minutes.", "Fixed settings of DFT's correction of a hop: it takes up to 10 quasi-Newton steps, which start from the potential's force constants and move no atom over 0.2 Å. They end once the next is predicted to change the energy by under 0.02 eV, or 0.06 after the last that is allowed, and that change is added. A saddle whose first forces reach 0.15 eV/Å (rms) is also tested by a step off it, if any step is left.", "The remaining notes are on the crystal's structure and ground state.", "r²SCAN puts Cu's and Ag's filled d levels too high, so such a compound's gap is typically 0.6 to 1.1 eV too narrow, and can close."], "caution": "Some of these results are doubtful; see the notes after them.", "structure": {"cell": {"a": 5.595, "c": 11.049}, "sites": [["Cu", "4a", 0, 0, 0], ["Al", "4b", 0, 0, 0.5], ["Se", "8d", 0.2526, 0.25, 0.125]], "relaxed_in": "r²SCAN", "starting_structure": "a measured one from the Crystallography Open Database"}, "values": {"barrier_eV": 0.11, "path_crosses_the_crystal": "along a, or along a like direction in a separate row", "hops_calculated_in_DFT": [{"between": "form A and form C", "length_Å": 2.3, "saddle_above_the_lowest_form_eV": 0.11}], "energy_above_the_lowest_form_eV": {"form A": 0.0, "form C": 0.11}, "size_correction_in_the_barrier_eV": 0.0, "by_the_learned_potential_alone": {"barrier_eV": 0.24, "energies_along_the_limiting_hop_without_size_correction_eV": [0.0, 0.08, 0.16, 0.19, 0.22, 0.24, 0.24], "limiting_hop_bows_by_Å": 0.0}}, "ground_state": {"method": "r²SCAN", "program": "dft", "energy_above_hull_meV_per_atom": 0, "magnetic_order": "none"}, "notes_on_the_results": {"notes": ["As the potential relaxes it, without DFT, the interstitial can rest in several forms. Form A is at (0.00, 0.00, 0.75), with 4 Se at 2.48 to 2.53 Å and 3 Al at 2.82 to 2.91 Å. Form B, which is 0.23 eV higher, is a pair of Cu atoms 2.41 Å apart, in place of one on a site of Cu. Form C, which is 0.23 eV higher, is at (0.25, 0.29, 0.38), with 2 Al at 2.64 Å, 6 Se at 2.68 to 2.98 Å and 2 Cu at 2.39 Å.", "The limiting hop runs uphill nearly all the way, so the barrier is the interstitial's own energy at its upper end, from which it has next to no barrier against falling back. For the lowest interstitial, the limiting saddle and the other form, DFT's energy is that of a structure which the potential relaxed and DFT didn't, since DFT's forces on it were already small.", "Where the potential has the limiting hop's saddle, the moving Cu has 3 Se at 2.53 to 2.61 Å, 1 Al at 2.54 Å and 2 Cu at 2.37 Å (of the other atoms the nearest is Al, at 3.00 Å). If its nearest Se at the saddle had stayed where they are in the perfect crystal, they would be 2.44 to 2.58 Å away.", "On the potential's interstitial and saddle, r²SCAN found forces of 0.03 eV/Å (rms), so small that the energy to be gained by relaxing was only estimated.", "Joining hops into one network in all three directions takes 0.22 eV without a size correction, by a calculation that rests partly on structures which only the potential relaxed.", "In the supercell the potential has 0.24 eV for the saddle that limits its own easiest path, and on the same structures, with no atom moved, a second potential, PET-OMat, has 0.10 eV.", "The search follows a limited number of forms and hops, and can miss a lower path. Of 7 candidate hops, 3 were followed to a saddle."]}, "run_times": {"this_property": ["The learned potential PET-MAD, relaxations and nudged elastic bands for an interstitial's hops (65 atoms, at least 3 paths, minima and saddles relaxed again with 321 atoms): 2.4 min on 16 vCPUs (Intel Xeon).", "The learned potential PET-MAD, finite-difference Hessian to precondition DFT's steps, 3 runs (65 atoms): 61 to 67 s each on 4 vCPUs (AMD EPYC), summing to 3.2 min.", "r²SCAN single point, 3 runs (65 atoms, 1 k-point, charged cell): 29 to 33 s each on 4 vCPUs (AMD EPYC), summing to 91 s.", "Together these used 57 vCPU-minutes."]}}